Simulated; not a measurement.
{"property": "formation energy and charge levels of a defect in a 2D semiconductor or insulator", "host": "monolayer WS₂ (2H)", "formula": "WS2", "defect": "an adatom of Nb", "symbol": "Nb_ad", "series": ["Adatoms on monolayer WS₂, with what is put in changing", "Monolayers with Nb as an adatom, with the host changing"], "method": "Plane-wave PAW DFT in our DFT code, on a free-standing monolayer that repeats only in its plane, with no symmetry and no vibrations. r²SCAN+rVV10 made 106 rough relaxations in a cell of 48 sites at one k-point, from different sites, remade bonds, random moves and net spins, and from the lowest neutral shapes among 120 relaxations in the learned potential PET-MAD and in another. r²SCAN+rVV10 relaxed the lowest few at each charge in the main cell of 108 sites at Γ, and HSE06, which has no dispersion here, relaxed the lowest few of those, and each charge's shape at the next. r²SCAN+rVV10 also tried HSE06's lowest. rev-vdW-DF2 relaxed only r²SCAN+rVV10's lowest, or failing that HSE06's. Each of these three functionals has its own lattice, which is held. Forces were brought under 0.025 eV/Å. The charges from −2 to +2 were tried. The screened hybrid is a single point on HSE06's structure. It is r²SCAN with a share of exact exchange that follows the sheet's calculated screening, from 7% at short range to 100% at long range. Spin–orbit coupling is only in the values that name it, which are single points with any moment along the normal. Each listed charge's lowest state in the main cell was tested by our DFT code's search for lower electronic states. A charged cell is corrected to a lone defect by our own form of the dielectric-slab correction (after Komsa and others, Phys. Rev. X 4, 031044), with r²SCAN+rVV10's static polarisabilities and the far atoms' potentials.", "lab_check_and_known_error": "This kind missed its lab check for levels, sites and ionisation energies, and passed it for the type of doping. The levels were measured by tunnelling in Mo and W dichalcogenides on substrates, while these sheets are free, and are themselves uncertain by 0.1 to 0.35 eV. With spin–orbit shifts added, HSE06's one-electron levels missed 21 measured depths by 0.30 eV on average (14% of the gap, against a mark of 10%), mostly by being shallower, and ordered 87% of clearly different pairs rightly. Its charge transition levels missed 12 by 0.29 eV (15%), the screened hybrid's by 0.27 (14%), and both ordered only 55% rightly. HSE06 had the measured type of doping in 24 of 26 cases, and the site, shape or spin in 10 of 14, some of them measured on thicker crystals, and two hosts' ionisation energies missed by 3% on average. Before doubtful measurements were set aside those were 25 of 29, 10 of 15 and, for three hosts, 6%. No formation energy was checked against a measurement. In r²SCAN+rVV10, and mostly in Mo and W dichalcogenides, a cell about twice as large moved formation energies and levels by 0.02 eV on average (under 1% of the mean energy or gap), though a shallow carrier's can move by 0.2. In that functional VASP repeated 49 formation energies to 0.02 eV on average (0.7% of their mean size), and 99 levels to under 0.01 eV (0.3% of the gap). In 59 cases from across this kind, a search with three times the starts found an HSE06 state that was over 0.1 eV lower (4% of a typical gap) at 10 of 195 charges, by up to 0.85 eV, though at none in a Mo or W dichalcogenide.", "definitions": "A defect counts as named while its guests stay near their sites and no other atom leaves its own by most of a bond. Other defects of the same atoms, such as swaps, weren't searched in full. Charge transition levels are thermodynamic, between the lowest shapes and spins found at each charge, and include the weakly screened energy of charging a sheet in vacuum. Of the band gaps, only the screened hybrid's and G₀W₀'s have that energy too, so a level just beyond another method's edge (a negative depth) can be inside a free sheet's gap. The screened hybrid's depths can be a few tenths of an eV too large, as its gap is mostly wider than G₀W₀'s and lacks spin–orbit coupling. A substrate or a dielectric would narrow the gap, and make donors and acceptors shallower. A carrier spreads over the cell if its mean weight on the outer half of the atoms is over 60% of that on all. A charge that is only such a carrier isn't counted, and a method that doesn't hold a charge has no value for its levels. A defect that is positive at mid-gap acts as a donor, and one that is negative as an acceptor, while a neutral one may still be a deep trap. There two charges are given where a level lies within 0.1 eV, and a neutral defect's spread carrier counts as given up. The screening length is 2π times the in-plane polarisability. One-electron levels are Kohn–Sham eigenvalues above that method's valence band, aligned by the far atoms with no charge correction. They're among the ten bands on either side of the last filled one, less those that spread over the cell. Without spin or spin–orbit coupling each holds two electrons. HSE06's solid reservoirs have r²SCAN+rVV10's cells, which are scaled to its own minimum unless they hold layers, chains or molecules. In a limit that is rich in one of the host's elements, the monolayer sets the other's, and no further compound is considered. A method in which the monolayer is unstable against its elements has no such limits. Heights count from the bent sheet, and nearest atoms are in Å from the defect's middle, with z along the normal. Moments are Hirshfeld's. A small v is a vacancy.", "notes": ["In HSE06 and r²SCAN+rVV10 neutral Nb_ad is metastable, since the same atoms are lower as another defect, which is described at the end. No barrier between them was calculated, and no other neutral value is of that form.", "At the charge -2, HSE06 didn't hold a further electron at the defect.", "In HSE06 the charge +2 is stable over less than 0.15 eV, which is within the method's error.", "In the screened hybrid the charge -1 is stable over less than 0.15 eV, which is within the method's error."], "host_values": {"lattice_constants_Å": {"HSE06": [3.159], "r²SCAN+rVV10": [3.17], "rev-vdW-DF2": [3.173]}, "bonds_in_HSE06_Å": {"W–S": [2.4]}, "band_gap_eV": {"HSE06": 2.36, "screened hybrid": 2.93, "r²SCAN+rVV10": 1.97, "rev-vdW-DF2": 1.86, "r²SCAN+rVV10 with spin–orbit coupling": 1.71, "G₀W₀ from r²SCAN, on HSE06's structure": 2.7}, "valence_band_from_the_vacuum_eV": {"HSE06": -6.11, "screened hybrid": -6.43, "r²SCAN+rVV10": -5.95, "rev-vdW-DF2": -5.93, "r²SCAN+rVV10 with spin–orbit coupling": -5.72}, "static_screening_length_in_r²SCAN+rVV10_Å": 37.7, "formation_energy_eV_per_formula_unit": {"HSE06": -2.74, "r²SCAN+rVV10": -2.55, "rev-vdW-DF2": -2.49}}, "formation_energy_when_neutral_eV": {"caution": "Some of these results are doubtful; see the notes after them.", "from bcc Nb": {"HSE06": 4.61, "r²SCAN+rVV10": 4.68, "rev-vdW-DF2": 4.9}, "notes_on_the_results": {"caution": ["At the charge 0 the same atoms were 1.6 eV lower as another defect, in HSE06, which isn't counted."]}}, "energy_released_as_the_free_neutral_atom_joins_the_sheet_eV": {"HSE06": 1.54, "r²SCAN+rVV10": 2.08, "rev-vdW-DF2": 2.44}, "charge_with_the_Fermi_level_at_mid_gap": {"HSE06": "+1 or 0", "screened hybrid": "+1 or 0", "r²SCAN+rVV10": "+1 or 0", "rev-vdW-DF2": "0"}, "charges_stable_within_the_gap": {"HSE06": [2, 1, 0], "screened hybrid": [2, 1, 0, -1]}, "charge_transition_levels": [{"transition": "(+2/+1)", "from_the_vacuum_eV": {"HSE06": -6.1, "screened hybrid": -6.14, "r²SCAN+rVV10": -6.17, "rev-vdW-DF2": -6.37, "r²SCAN+rVV10 with spin–orbit coupling": -6.17}, "above_the_valence_band_eV": {"HSE06": 0.01, "screened hybrid": 0.29, "r²SCAN+rVV10": -0.22, "rev-vdW-DF2": -0.45, "r²SCAN+rVV10 with spin–orbit coupling": -0.45}, "below_the_conduction_band_eV": {"HSE06": 2.35, "screened hybrid": 2.64, "r²SCAN+rVV10": 2.19, "rev-vdW-DF2": 2.31, "r²SCAN+rVV10 with spin–orbit coupling": 2.16}}, {"transition": "(+1/0)", "caution": "Some of these results are doubtful; see the notes after them.", "from_the_vacuum_eV": {"HSE06": -4.87, "screened hybrid": -4.97, "r²SCAN+rVV10": -5.05, "rev-vdW-DF2": -5.23, "r²SCAN+rVV10 with spin–orbit coupling": -5.05}, "above_the_valence_band_eV": {"HSE06": 1.25, "screened hybrid": 1.46, "r²SCAN+rVV10": 0.9, "rev-vdW-DF2": 0.7, "r²SCAN+rVV10 with spin–orbit coupling": 0.67}, "below_the_conduction_band_eV": {"HSE06": 1.11, "screened hybrid": 1.47, "r²SCAN+rVV10": 1.07, "rev-vdW-DF2": 1.16, "r²SCAN+rVV10 with spin–orbit coupling": 1.04}, "notes_on_the_results": {"caution": ["At the charge 0 the same atoms were 1.6 eV lower as another defect, in HSE06, which isn't counted."]}}, {"transition": "(0/-1)", "caution": "Some of these results are doubtful; see the notes after them.", "from_the_vacuum_eV": {"HSE06": -3.48, "screened hybrid": -3.53, "r²SCAN+rVV10": -3.61, "rev-vdW-DF2": -3.87, "r²SCAN+rVV10 with spin–orbit coupling": -3.63}, "above_the_valence_band_eV": {"HSE06": 2.64, "screened hybrid": 2.9, "r²SCAN+rVV10": 2.34, "rev-vdW-DF2": 2.06, "r²SCAN+rVV10 with spin–orbit coupling": 2.09}, "below_the_conduction_band_eV": {"HSE06": -0.28, "screened hybrid": 0.03, "r²SCAN+rVV10": -0.37, "rev-vdW-DF2": -0.19, "r²SCAN+rVV10 with spin–orbit coupling": -0.38}, "notes_on_the_results": {"caution": ["At the charge 0 the same atoms were 1.6 eV lower as another defect, in HSE06, which isn't counted."]}}], "agreement_of_the_methods": "HSE06, r²SCAN+rVV10 and rev-vdW-DF2 agree on the sign of the formation energy from the elements, and span 0.29 eV, or 6% of the largest. HSE06, screened hybrid, r²SCAN+rVV10 and rev-vdW-DF2 agree on its charge at mid-gap, though a level lies close to there. From the vacuum, the 4 functionals' (+2/+1) levels span 0.27 eV, or 11% of HSE06's gap. From the vacuum, the 4 functionals' (+1/0) levels span 0.36 eV, or 15% of HSE06's gap. From the vacuum, the 4 functionals' (0/-1) levels span 0.39 eV, or 17% of HSE06's gap.", "states": [{"charge": 2, "method": "HSE06", "net_spin_μB": 3, "structure": "One Nb lies 1.66 Å beyond the sheet's outer plane of atoms, in line with a site of W along the normal, with 3 S at 2.48 Å and 1 W at 3.24 Å.", "largest_moments_μB": ["Nb 2.56", "S 0.08", "S 0.08", "S 0.08"], "Bader_charges_e": ["Nb +1.33"], "one_electron_levels_in_the_gap_eV": {"HSE06": ["1.41 (×2): up, empty, 55% on Nb, 24% on S, 21% on W", "1.72: up, empty, 48% on Nb, 27% on S, 25% on W", "1.85 (×2): down, empty, 44% on Nb, 29% on S, 26% on W", "1.98 (×2): down, empty, 34% on W, 33% on Nb, 33% on S", "2.04: down, empty, 47% on W, 37% on S, 17% on Nb"], "r²SCAN+rVV10 with spin–orbit coupling": ["0.71 (×2): empty", "1.12 (×2): empty", "1.15: empty", "1.29 (×2): empty", "1.41: empty"]}, "charge_correction_eV": 3.69, "nearest_atoms": ["Nb 0.00 0.00 3.24", "S 0.00 1.85 1.59", "S -1.60 -0.92 1.58", "S 1.60 -0.92 1.59", "W 0.00 0.00 0.00"]}, {"charge": 1, "method": "HSE06", "net_spin_μB": 4, "structure": "One Nb lies 1.59 Å beyond the sheet's outer plane of atoms, in line with a site of W along the normal, with 3 S at 2.46 Å and 1 W at 3.12 Å.", "largest_moments_μB": ["Nb 2.93", "S 0.15", "S 0.15", "S 0.11", "W 0.10", "W 0.09", "W 0.07"], "Bader_charges_e": ["Nb +1.06"], "one_electron_levels_in_the_gap_eV": {"HSE06": ["0.70: up, filled, 54% on Nb, 26% on S, 20% on W", "1.02: up, filled, 53% on Nb, 24% on S, 23% on W", "1.94: up, empty, 40% on Nb, 30% on S, 30% on W", "2.18: up, empty, 50% on Nb, 26% on S, 24% on W", "2.24: down, empty, 69% on W, 27% on S, 5% on Nb"], "r²SCAN+rVV10 with spin–orbit coupling": ["0.55: filled", "0.75: filled", "1.09: empty", "1.49 (×2): empty", "1.58 (×2): empty", "1.71: empty"]}, "charge_correction_eV": 0.98, "nearest_atoms": ["Nb 0.00 0.00 3.19", "S 0.05 1.90 1.63", "S -1.62 -1.00 1.63", "S 1.65 -0.95 1.61", "W 0.01 -0.01 0.08"], "next_states_found": [{"higher_by_eV": {"HSE06": 0.34}, "net_spin_μB": 2, "structure": "One Nb lies 1.59 Å beyond the sheet's outer plane of atoms, in line with a site of W along the normal, with 3 S at 2.40 and 2.45 (×2) Å and 1 W at 3.17 Å."}]}, {"charge": 0, "method": "HSE06", "net_spin_μB": 5, "structure": "One Nb lies 1.47 Å beyond the sheet's outer plane of atoms, in line with a site of W along the normal, with 3 S at 2.40 Å and 1 W at 2.98 Å.", "largest_moments_μB": ["Nb 2.96", "W 0.31", "S 0.20", "S 0.20", "S 0.20", "W 0.12", "W 0.12"], "Bader_charges_e": ["Nb +0.95"], "one_electron_levels_in_the_gap_eV": {"HSE06": ["0.44 (×2): up, filled, 60% on Nb, 22% on S, 17% on W", "1.24: up, filled, 40% on Nb, 34% on S, 25% on W", "1.34 (×2): up, filled, 43% on Nb, 29% on W, 28% on S"], "r²SCAN+rVV10 with spin–orbit coupling": ["0.28: filled", "0.33: filled", "0.97: filled", "1.02 (×2): filled"]}, "nearest_atoms": ["Nb 0.00 0.00 3.09", "S 0.00 1.94 1.67", "S 1.68 -0.97 1.67", "S -1.68 -0.97 1.67", "W 0.00 0.00 0.11"], "next_states_found": [{"higher_by_eV": {"HSE06": 0.33}, "net_spin_μB": 3, "structure": "One Nb lies 1.33 Å beyond the sheet's outer plane of atoms, in line with a site of W along the normal, with 3 S at 2.32 and 2.39 (×2) Å and 1 W at 2.90 Å. Of the host's atoms, these have drawn apart: S–W from 2.40 to 2.96 Å."}]}, {"charge": -1, "method": "HSE06", "net_spin_μB": 4, "structure": "One Nb lies 1.31 Å beyond the sheet's outer plane of atoms, in line with a site of W along the normal, with 3 S at 2.29 and 2.38 (×2) Å and 1 W at 2.92 Å. Of the host's atoms, these have drawn apart: S–W from 2.40 to 3.02 Å.", "largest_moments_μB": ["Nb 2.48", "S 0.16", "S 0.16", "W 0.13", "W 0.13", "W 0.13", "W 0.12"], "Bader_charges_e": ["Nb +0.97"], "one_electron_levels_in_the_gap_eV": {"HSE06": ["0.78: up, filled, 55% on Nb, 27% on S, 18% on W", "1.01: up, filled, 61% on Nb, 22% on S, 17% on W", "1.14: up, filled, 36% on Nb, 33% on S, 31% on W", "1.61: up, filled, 38% on Nb, 32% on W, 31% on S", "1.66: up, filled, 36% on W, 32% on Nb, 32% on S", "1.49: down, filled, 48% on W, 37% on S, 14% on Nb"], "r²SCAN+rVV10 with spin–orbit coupling": ["0.61: filled", "0.77: filled", "0.97: filled", "1.25 (×2): filled", "1.35: filled"]}, "charge_correction_eV": 0.71, "nearest_atoms": ["Nb 0.00 0.00 2.94", "S -1.80 -1.04 1.97", "S 1.80 -0.84 1.63", "S 0.17 1.98 1.63", "W 0.20 0.12 0.04"], "next_states_found": [{"higher_by_eV": {"HSE06": 0.02}, "net_spin_μB": 4, "structure": "One Nb lies 1.41 Å beyond the sheet's outer plane of atoms, in line with a site of W along the normal, with 3 S at 2.38 Å and 1 W at 2.89 Å."}, {"higher_by_eV": {"HSE06": 0.17}, "net_spin_μB": 6, "structure": "One Nb lies 1.53 Å beyond the sheet's outer plane of atoms, in line with a site of W along the normal, with 3 S at 2.41 Å and 1 W at 3.05 Å."}]}], "lowest_neutral_shapes_of_the_search": [{"method": "r²SCAN+rVV10, roughly, in the small cell", "above_the_lowest_eV": 0.0, "net_spin_μB": 5, "structure": "One Nb lies 1.47 Å beyond the sheet's outer plane of atoms, in line with a site of W along the normal, with 3 S at 2.40 Å and 1 W at 2.99 Å."}, {"method": "r²SCAN+rVV10, roughly, in the small cell", "above_the_lowest_eV": 0.35, "net_spin_μB": 3, "structure": "One Nb lies 1.32 Å beyond the sheet's outer plane of atoms, in line with a site of W along the normal, with 3 S at 2.31 and 2.38 (×2) Å and 1 W at 2.91 Å. Of the host's atoms, these have drawn apart: S–W from 2.41 to 2.97 Å."}, {"method": "r²SCAN+rVV10, roughly, in the small cell", "above_the_lowest_eV": 0.57, "net_spin_μB": 5, "structure": "One Nb lies 1.85 Å beyond the sheet's outer plane of atoms, with 3 S at 2.45, 2.62 and 2.71 Å and 2 W at 3.80 and 3.87 Å."}, {"method": "r²SCAN+rVV10, roughly, in the small cell", "above_the_lowest_eV": 0.73, "net_spin_μB": 1, "structure": "One Nb lies 0.51 Å beyond the sheet's outer plane of atoms, in a hollow, with 3 S at 2.30 (×2) and 2.39 Å and 5 W at 2.43, 3.45 (×2) and 3.76 (×2) Å. Of the host's atoms, these have drawn apart: S–W from 2.41 to 3.48 Å and S–W from 2.41 to 3.49 Å."}], "the_same_neutral_atoms_as_another_defect": {"lower_by_eV": {"HSE06": 1.55, "r²SCAN+rVV10": 1.6}, "method": "HSE06", "net_spin_μB": 1, "structure": "One S lies 2.26 Å outwards and 0.59 Å sideways from a site of S, with 1 Nb at 2.16 Å. From it, that site's other neighbours are 3 W at 3.95 and 4.47 (×2) Å. One Nb lies 0.55 Å outwards and 0.73 Å sideways from a site of S, with 3 S at 2.16 and 2.55 (×2) Å and 4 W at 2.72 (×2), 3.21 and 3.58 Å."}, "run_times": ["r²SCAN+rVV10 single point in our DFT code (48 atoms): 13 s on 4 vCPUs (AMD EPYC).", "r²SCAN+rVV10 rough relaxations of the search, up to eight in turn, in our DFT code, 19 runs (49 atoms): 81 to 2,931 s each on 4 vCPUs (AMD EPYC 9755).", "relaxations with a learned potential, and not DFT (49 atoms): 9 s on one shared H100.", "relaxations with the learned potential PET-MAD, and not DFT (49 atoms): 77 s on 16 vCPUs (Intel Xeon).", "r²SCAN+rVV10 single point in our DFT code, 6 runs (108 to 109 atoms): 21 to 142 s each on 16 vCPUs (AMD EPYC, AMD EPYC 9755, Intel Xeon 6975P-C).", "r²SCAN+rVV10 relaxation in our DFT code, 14 runs (109 atoms): 113 to 288 s each on 16 vCPUs (AMD EPYC 9755, Intel Xeon 6975P-C, Intel Xeon Platinum 8259CL).", "HSE06 single point in our DFT code (108 atoms): 15 s on one H200.", "HSE06 relaxation in our DFT code, 12 runs (109 atoms): 15 to 38 s each on one H100.", "r²SCAN+rVV10 search for a lower electronic state in our DFT code, 6 runs (109 atoms): 255 to 499 s each on 16 vCPUs (AMD EPYC 9755, Intel Xeon 6975P-C, Intel Xeon Platinum 8488C).", "HSE06 search for a lower electronic state in our DFT code, 6 runs (109 atoms): 30 to 53 s each on one H100.", "screened hybrid single point in our DFT code (108 atoms): 20 s on one H200.", "screened hybrid single point with a search for a lower electronic state in our DFT code, 4 runs (109 atoms): 66 to 117 s each on one H100.", "rev-vdW-DF2 single point in our DFT code (108 atoms): 19 s on 16 vCPUs (AMD EPYC).", "rev-vdW-DF2 relaxation with a search for a lower electronic state in our DFT code, 4 runs (109 atoms): 193 to 356 s each on 16 vCPUs (AMD EPYC 9755, Intel Xeon 6975P-C).", "r²SCAN+rVV10 spin–orbit single point in our DFT code (108 atoms): 9 s on one H200.", "r²SCAN+rVV10 spin–orbit single point with a search for a lower electronic state in our DFT code, 4 runs (109 atoms): 28 to 80 s each on one H100."]}